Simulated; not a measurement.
{"material": "amorphous SiO₂/largely crystalline HfO₂ with an oxide layer of 75% Mg and 25% Li", "family": "dipole layers between amorphous silica and largely crystalline hafnia", "design": {"dopant": "Mg", "codopant": "Li", "share": 25}, "added_cations_1e14_per_cm2": {"Li": 1.81, "Mg": 5.44}, "method": "Learned potentials made this structure. NEP89 quenched the two films, and PET-MAD relaxed them, and then, with every mass set to 25 u, melted the middle of the stack at 5000 K, held it at 3200 K for 4.5 ps, cooled it to 1400 K in 9 ps and then to 100 K, and relaxed it. r²SCAN at 500 eV (PAW, Γ point, dipole correction) then relaxed it for up to 12 steps, towards 0.12 eV/Å. Atoms tagged 0 stayed where the potentials put them, and those tagged 2 moved as one body. The undoped stacks' and crystalline oxides' values were calculated beforehand in the DFT code, with the same PAW files. A threshold shift is the vacuum step of a blank, which is the same stack with a layer of HfO₂, less this stack's.", "check_against_measurements": "This method missed its check: for six elements, differences between mean shifts were 0.32 V off, where 0.25 was allowed and predicting no change gives 0.44. That supports a large change's direction, and not its size. The other quantities are unchecked. No measured shift was compared for Li.", "limits": "There is no silicon channel, gate metal or fixed charge, and the layer was put at the interface by hand. The potentials have no explicit long-range electrostatics. PET-MAD's energies favour large dipoles more than r²SCAN's do, so it probably exaggerates differences between layers. The slab's free faces can set its gap. The melt's height is fixed by an assumed volume for each oxide, which the added thickness mostly repeats.", "note": "This is one small glass. Its step scatters from glass to glass by 0.6 to 1.2 V, depending on the layer, so only the mean of many is a prediction. A state's shares are as the DFT code divides it among the atoms, and another division would give other shares.", "zero_of_the_shifts": "The blank only adds HfO₂ to HfO₂, which should shift nothing, yet its vacuum step lies 0.26 ± 0.05 V from that of the stack with no layer, for an unknown cause. So the zero of these shifts is unsure by about that much, and those from the blank were mostly more negative than the measured ones.", "threshold_shift_of_all_cells_V": {"mean": -0.521, "standard_error": 0.086, "cells": 126, "mean_from_the_stack_with_no_layer": -0.262}, "r2SCAN": {"vacuum_step_hafnia_less_silica_eV": -1.085, "slab_gap_eV": 4.3, "highest_filled_state_shares": {"O": 0.95, "Si": 0.03, "Hf": 0.0, "Li": 0.0, "Mg": 0.02}, "lowest_empty_state_shares": {"O": 0.4, "Si": 0.0, "Hf": 0.6, "Li": 0.0, "Mg": 0.0}, "threshold_shift_V": 0.109, "largest_force_left_eV_per_angstrom": 0.099, "dopants": {"Li": {"effective_coordination_number": 2.89, "oxygen_bond_angstrom": 1.951, "share_of_its_oxygens_on_Si": 1.0, "share_of_its_oxygens_on_Hf": 0.5}, "Mg": {"effective_coordination_number": 4.61, "oxygen_bond_angstrom": 2.073, "share_of_its_oxygens_on_Si": 0.52, "share_of_its_oxygens_on_Hf": 0.76}}, "Si_O_Si_bridges": 39, "oxygens_on_one_Si": 18, "O_O_bonds": 0}, "structure_from_the_learned_potentials": {"cell_angstrom": [10.5, 10.5, 28.0], "elements": "O O O O O O Si O Si Si Si O O O O O Si Si Si O O O O O O Si Si Si O O O Si O O O O Si O O O O Si O O O O Si Si O O Si Si O O Si O O O O O Si Si Si Si O O O Si O O O Si O O Hf O O Hf O Hf O O O Hf O Hf O O O O Hf O Hf Hf Hf Hf O O O O O O Hf O O O Hf O Hf O O O O Hf O O Hf Hf O O O Hf O O Hf O Hf O O O Hf Hf O O O Hf Hf O O O O Hf O O Li O Mg O Mg O Mg O O O Mg Mg Mg O Li", "tags": "101110011011010001010010011000100001011110010000100011110011111001010101211122122221221112212111211211222111121122221212211221122111221221112221111111111111111", "positions_angstrom": [[8.03, 2.764, 9.78], [5.072, 6.774, 6.55], [5.181, 6.613, 10.129], [8.117, 4.217, 11.862], [2.324, 8.555, 11.47], [7.881, 7.636, 6.212], [1.552, 8.604, 6.555], [7.266, 8.056, 10.876], [4.049, 5.497, 9.911], [4.148, 9.952, 6.387], [7.504, 9.681, 11.335], [2.869, 6.062, 10.838], [2.979, 3.093, 6.457], [4.536, 2.563, 13.116], [3.766, 5.393, 8.279], [9.77, 1.144, 8.644], [4.413, 2.364, 6.688], [8.359, 9.618, 15.614], [8.202, 1.289, 9.048], [4.37, 4.084, 10.683], [1.189, 4.68, 8.039], [5.832, 3.13, 6.38], [1.922, 1.966, 14.808], [2.469, 7.542, 7.419], [9.342, 5.638, 5.491], [1.664, 7.1, 11.092], [2.082, 0.53, 14.0], [9.357, 4.074, 5.938], [6.7, 7.83, 8.404], [0.802, 9.751, 7.418], [0.864, 6.953, 9.712], [0.252, 5.694, 8.9], [4.373, 0.968, 5.84], [9.897, 6.681, 7.899], [2.63, 5.498, 5.956], [7.48, 5.572, 9.729], [3.447, 0.871, 8.841], [7.869, 6.376, 13.35], [0.79, 10.004, 10.076], [0.85, 10.298, 14.81], [0.672, 6.559, 12.25], [7.42, 2.819, 6.66], [1.883, 1.278, 8.658], [2.929, 4.412, 12.993], [0.444, 3.66, 5.85], [4.423, 2.023, 8.276], [1.805, 4.212, 6.582], [0.62, 0.262, 8.658], [1.473, 0.416, 12.43], [3.784, 10.035, 7.98], [9.432, 7.019, 6.359], [6.34, 7.835, 6.826], [5.671, 4.888, 12.798], [9.89, 4.736, 9.889], [6.702, 7.006, 9.79], [2.273, 7.319, 14.212], [8.34, 2.939, 5.252], [7.462, 1.465, 7.593], [8.984, 8.311, 14.85], [3.363, 0.363, 10.428], [4.383, 3.952, 12.339], [8.361, 4.287, 10.255], [3.127, 6.903, 15.594], [3.541, 6.37, 7.004], [8.438, 3.956, 7.336], [7.641, 0.079, 9.928], [2.795, 9.296, 5.682], [7.278, 4.872, 13.098], [5.598, 9.187, 6.262], [8.95, 9.465, 12.012], [0.24, 7.899, 5.815], [2.043, 10.129, 11.102], [8.181, 3.022, 20.73], [4.125, 3.176, 16.925], [2.799, 6.675, 18.636], [4.485, 7.768, 15.278], [8.18, 10.023, 20.731], [4.342, 1.268, 21.227], [1.647, 8.282, 19.053], [1.677, 6.517, 22.322], [8.224, 1.27, 22.687], [0.209, 6.519, 20.928], [0.208, 3.019, 20.93], [8.225, 2.935, 18.541], [2.971, 4.768, 22.698], [1.677, 3.017, 22.323], [9.308, 9.858, 16.973], [2.148, 7.464, 16.788], [9.246, 1.23, 19.128], [8.224, 4.77, 22.685], [6.931, 3.017, 22.317], [6.709, 3.089, 17.131], [9.594, 4.768, 21.215], [2.775, 3.247, 18.558], [5.604, 4.779, 17.546], [8.118, 9.947, 18.681], [0.531, 1.268, 22.743], [1.702, 5.021, 18.451], [6.926, 8.199, 18.465], [5.785, 1.267, 22.748], [9.253, 2.561, 16.735], [5.902, 1.424, 15.262], [1.677, 10.017, 22.323], [0.53, 4.769, 22.744], [2.931, 6.521, 20.741], [7.093, 6.12, 16.671], [1.475, 5.578, 13.805], [9.399, 4.595, 18.901], [5.28, 1.394, 17.091], [0.207, 10.018, 20.932], [1.282, 0.013, 17.603], [3.751, 1.361, 18.959], [5.455, 10.018, 20.935], [6.931, 6.517, 22.316], [2.972, 1.271, 22.699], [5.784, 8.267, 22.748], [8.635, 6.234, 15.262], [9.594, 1.268, 21.215], [4.3, 10.054, 17.117], [2.929, 3.022, 20.74], [8.182, 6.522, 20.73], [5.378, 8.327, 17.07], [4.225, 8.326, 19.028], [2.972, 8.27, 22.697], [4.344, 8.268, 21.225], [9.365, 8.263, 19.136], [8.196, 6.516, 18.558], [5.784, 4.768, 22.748], [8.223, 8.269, 22.684], [1.288, 2.779, 17.312], [2.856, 9.905, 18.648], [0.378, 1.252, 16.372], [0.53, 8.267, 22.745], [5.455, 3.018, 20.935], [4.435, 6.452, 17.305], [6.931, 10.017, 22.317], [9.595, 8.268, 21.215], [9.643, 6.602, 17.105], [6.905, 4.874, 18.973], [6.737, 0.872, 18.37], [5.456, 6.517, 20.933], [4.342, 4.767, 21.227], [2.929, 10.024, 20.741], [4.186, 4.697, 19.103], [3.707, 8.566, 13.672], [2.918, 5.26, 15.422], [0.285, 8.363, 17.585], [3.539, 10.41, 13.929], [0.185, 4.636, 17.237], [6.354, 10.246, 12.26], [5.269, 0.773, 13.473], [8.684, 0.497, 14.791], [7.688, 4.2, 14.529], [6.855, 9.355, 16.099], [7.698, 2.379, 15.373], [3.404, 3.316, 14.864], [9.912, 9.979, 13.514], [10.41, 5.213, 15.026], [8.758, 7.539, 12.147]]}, "structure_after_r2SCAN": {"cell_angstrom": [10.5, 10.5, 28.0], "elements": "O O O O O O Si O Si Si Si O O O O O Si Si Si O O O O O O Si Si Si O O O Si O O O O Si O O O O Si O O O O Si Si O O Si Si O O Si O O O O O Si Si Si Si O O O Si O O O Si O O Hf O O Hf O Hf O O O Hf O Hf O O O O Hf O Hf Hf Hf Hf O O O O O O Hf O O O Hf O Hf O O O O Hf O O Hf Hf O O O Hf O O Hf O Hf O O O Hf Hf O O O Hf Hf O O O O Hf O O Li O Mg O Mg O Mg O O O Mg Mg Mg O Li", "tags": "101110011011010001010010011000100001011110010000100011110011111001010101211122122221221112212111211211222111121122221212211221122111221221112221111111111111111", "positions_angstrom": [[8.011, 2.745, 9.761], [5.072, 6.774, 6.55], [5.223, 6.671, 10.136], [8.226, 4.153, 11.817], [2.537, 8.49, 11.242], [7.881, 7.636, 6.212], [1.552, 8.604, 6.555], [7.521, 7.942, 10.807], [4.167, 5.474, 9.895], [4.148, 9.952, 6.387], [7.738, 9.555, 11.287], [2.925, 5.916, 10.827], [2.979, 3.093, 6.457], [5.04, 2.491, 13.008], [3.766, 5.393, 8.279], [9.77, 1.144, 8.644], [4.413, 2.364, 6.688], [9.048, 9.522, 15.51], [8.202, 1.289, 9.048], [4.687, 4.101, 10.626], [1.189, 4.68, 8.039], [5.832, 3.13, 6.38], [2.418, 1.752, 14.748], [2.469, 7.542, 7.419], [9.342, 5.638, 5.491], [1.803, 7.052, 11.057], [2.513, 0.32, 13.939], [9.357, 4.074, 5.938], [6.7, 7.83, 8.404], [0.802, 9.751, 7.418], [0.892, 6.902, 9.752], [0.252, 5.694, 8.9], [4.373, 0.968, 5.84], [9.897, 6.681, 7.899], [2.63, 5.498, 5.956], [7.445, 5.495, 9.664], [3.447, 0.871, 8.841], [8.222, 6.319, 13.313], [0.866, 10.008, 10.074], [1.334, 10.06, 14.767], [0.936, 6.64, 12.35], [7.42, 2.819, 6.66], [1.883, 1.278, 8.658], [3.25, 4.175, 12.866], [0.444, 3.66, 5.85], [4.423, 2.023, 8.276], [1.805, 4.212, 6.582], [0.62, 0.262, 8.658], [1.705, 0.25, 12.426], [3.784, 10.035, 7.98], [9.432, 7.019, 6.359], [6.34, 7.835, 6.826], [5.923, 4.912, 12.85], [9.889, 4.719, 9.856], [6.765, 6.974, 9.769], [3.067, 7.201, 13.992], [8.34, 2.939, 5.252], [7.462, 1.465, 7.593], [9.512, 8.175, 14.721], [3.458, 0.382, 10.406], [4.753, 3.879, 12.272], [8.371, 4.261, 10.213], [3.882, 6.766, 15.401], [3.541, 6.37, 7.004], [8.438, 3.956, 7.336], [7.732, 0.036, 9.927], [2.795, 9.296, 5.682], [7.546, 4.855, 13.11], [5.598, 9.187, 6.262], [9.21, 9.407, 11.923], [0.24, 7.899, 5.815], [2.188, 10.054, 11.019], [9.002, 2.793, 20.527], [4.8, 2.953, 16.732], [3.531, 6.448, 18.445], [5.27, 7.617, 15.126], [9.001, 9.794, 20.527], [5.163, 1.039, 21.024], [2.42, 8.045, 18.916], [2.498, 6.288, 22.119], [9.046, 1.041, 22.484], [1.03, 6.29, 20.725], [1.029, 2.79, 20.727], [8.933, 2.698, 18.37], [3.793, 4.539, 22.495], [2.498, 2.788, 22.12], [10.089, 9.76, 16.796], [2.92, 7.365, 16.606], [10.072, 1.016, 18.888], [9.045, 4.541, 22.482], [7.753, 2.788, 22.114], [7.394, 2.874, 16.961], [10.415, 4.539, 21.011], [3.52, 3.022, 18.39], [6.337, 4.572, 17.349], [8.824, 9.732, 18.473], [1.352, 1.039, 22.54], [2.455, 4.803, 18.246], [7.657, 7.973, 18.447], [6.606, 1.038, 22.545], [9.929, 2.442, 16.547], [6.517, 1.224, 15.116], [2.499, 9.788, 22.12], [1.351, 4.54, 22.541], [3.752, 6.292, 20.538], [7.729, 6.094, 16.548], [2.048, 5.54, 13.676], [10.155, 4.389, 18.747], [6.018, 1.17, 16.983], [1.028, 9.788, 20.728], [2.064, -0.237, 17.454], [4.539, 1.136, 18.754], [6.276, 9.789, 20.732], [7.752, 6.288, 22.113], [3.793, 1.042, 22.496], [6.605, 8.038, 22.545], [9.244, 6.118, 15.115], [10.416, 1.039, 21.012], [5.096, 9.805, 16.979], [3.75, 2.793, 20.536], [9.003, 6.293, 20.526], [6.149, 8.048, 16.982], [5.008, 8.05, 18.826], [3.793, 8.041, 22.493], [5.165, 8.038, 21.022], [10.146, 8.084, 18.918], [8.949, 6.323, 18.405], [6.605, 4.538, 22.544], [9.045, 8.04, 22.481], [1.967, 2.529, 17.266], [3.633, 9.663, 18.456], [0.993, 1.02, 16.354], [1.351, 8.038, 22.542], [6.276, 2.789, 20.732], [5.104, 6.194, 17.059], [7.752, 9.788, 22.114], [10.416, 8.039, 21.011], [10.334, 6.415, 16.912], [7.664, 4.663, 18.754], [7.525, 0.801, 18.32], [6.277, 6.288, 20.73], [5.163, 4.538, 21.023], [3.75, 9.795, 20.537], [4.965, 4.469, 18.907], [4.564, 8.484, 13.525], [3.506, 5.135, 15.248], [1.084, 8.209, 17.418], [3.974, 10.265, 13.735], [0.875, 4.393, 17.109], [6.572, 9.982, 12.259], [5.685, 0.699, 13.405], [9.24, 0.379, 14.636], [8.073, 4.13, 14.476], [7.655, 9.343, 16.298], [8.304, 2.241, 15.195], [3.884, 3.145, 14.812], [10.402, 9.96, 13.277], [10.981, 5.066, 14.819], [9.11, 7.485, 12.134]]}, "run_times": ["melt and quench of 2 cells with the learned potential PET-MAD, 64 runs (159 atoms): 2,486 to 4,878 s each on 4 vCPUs (AMD EPYC, Intel Xeon).", "r²SCAN relaxation, 127 runs (159 atoms): 87 to 1,360 s each on 16 vCPUs (AMD EPYC, Intel Xeon).", "HSE06 single point, 4 runs (159 atoms): 569 to 758 s each on 16 vCPUs (Intel Xeon)."]}